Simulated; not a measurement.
{"formula": "CrNi2B4", "space_group": "Immm", "property": "plasma frequency and Fermi velocity", "method": {"name": "r²SCAN", "program": "The DFT code and BoltzTraP2 26.3.1", "known_error": "In our tests on 28 metals, its plasma frequencies missed the measured ones by 13% in the median and were mostly too high, most of all in the magnets Fe and FeSn, at 1.7 and 2.6 times the measured."}, "notes": ["BoltzTraP2 interpolated the bands from 10638 irreducible k-points. The sums over the Fermi surface are at 300 K, without spin–orbit coupling, averaged over magnetic domains. The plasma frequency is Drude's, unscreened. All electrons are taken to have one mean free path λ, which isn't calculated. Correlations that make electrons heavier are left out.", "These are the figures of the magnetic order that is given, and can change much with that order.", "The remaining notes are on the crystal's structure and ground state.", "r²SCAN puts the magnetic metals Cr, Fe and Co too low in energy beside many of their compounds, so one that has been made can seem unstable, most of all where that element is among its competing phases.", "r²SCAN can give a metal moments that are too large, or that the real one lacks, and can choose the wrong order."], "values": {"plasma_frequency_eV": 2.63, "rms_fermi_velocity_1e5_m_per_s": 2.45, "resistivity_times_mean_free_path_1e-16_ohm_m2": 21.0, "lowest_plasma_frequency_eV": 2.16, "highest_plasma_frequency_eV": 3.0, "resistivity_times_mean_free_path_along_best_axis_1e-16_ohm_m2": 17.3, "resistivity_times_mean_free_path_along_worst_axis_1e-16_ohm_m2": 28.3}, "structure": {"cell": {"a": 2.99, "b": 2.946, "c": 12.463}, "sites": [["Cr", "2a", 0, 0, 0], ["Ni", "4j", 0.5, 0, 0.3109], ["B", "4i", 0, 0, 0.4308], ["B", "4j", 0.5, 0, 0.1437]], "relaxed_in": "r²SCAN", "starting_structure": "a calculated one, made by putting other elements into a structure from the Materials Project or the Crystallography Open Database and relaxing it with the learned potential PET-OMat"}, "ground_state": {"method": "r²SCAN", "program": "dft", "energy_above_hull_meV_per_atom": 11, "magnetic_order": "antiferromagnetic"}, "notes_on_the_results": {"notes": ["The plasma frequency is 3.00 eV along a, 2.66 along b and 2.16 along c, with a root mean square of 2.63. On their own k-mesh, these sums have 0.34 states per eV and atom at the Fermi level.", "The resistivity times λ is 17.3 × 10⁻¹⁶ Ω m² along a, 20.1 along b and 28.3 along c, with a harmonic mean of 21.0."]}, "run_times": {"this_property": ["r²SCAN single point with band energies, 31 runs (14 atoms, 768 k-points, spin-polarised): from 21 s (bands at 647 k-points) to 45 s (bands at 320 k-points) on 16 vCPUs (AMD EPYC), summing to 17 min.", "BoltzTraP2, band interpolation and Boltzmann transport, 3 runs (14 atoms, 10 bands): from 6 s (193 irreducible k-points) to 13 s (1,412 irreducible k-points) on 4 vCPUs (AMD EPYC), summing to 26 s.", "BoltzTraP2, band interpolation and Boltzmann transport, 2 runs (14 atoms, 10 bands): 38 s (3,881 irreducible k-points) and 6.3 min (10,638 irreducible k-points) on 32 vCPUs (AMD EPYC).", "Together these used 8.2 vCPU-hours."]}}